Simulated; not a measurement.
{"formula": "C6H4B2O4", "space_group": "Pbca", "property": "orbital make-up of the electronic states", "method": {"name": "r²SCAN+rVV10, with Löwdin's projections of the states", "program": "our DFT code", "known_error": "In our tests on 61 crystals, our DFT code and VASP agreed within 0.05 eV on a centre and 1 point on a share nine times in ten, but another choice of orbitals often changes a share by 10 to 60% of itself, and typically moves a centre by 0.1 eV, or by 0.3 for an early metal's d and 0.7 for a metal's p."}, "notes": ["Our DFT code projects the states on free atoms' orbitals, made orthogonal by Löwdin's method, and our own script averages over energy, so counts and shares are approximate.", "A shell's centre is the mean energy of the middle 80% of its filled states, over all its element's atoms, and its marks are the means around their 10% and 90% points. Its count includes its share of the bonds, so a formally empty shell has one too.", "Energies are from the valence-band top, and states are counted down to −12 eV. A shell may have gaps between its marks, so its centre is a mean and needn't be a level. Weight in a distant band can pull a mark far out, and the centre too.", "The shares of the highest filled and the lowest empty state are means over any states that are degenerate with them. Those within 0.3 eV can differ, since a flatter band nearby can outweigh that state.", "The rest of the states lies in shells that aren't named, such as most elements' outer s, or in no orbital, as between the atoms.", "The remaining notes are on the crystal's structure and ground state.", "In a crystal of molecules, the gap in r²SCAN+rVV10 was typically 35 to 45% narrower than by G₀W₀ in our tests."], "caution": "Some of these results are doubtful; see the notes after them.", "values": {"filled_shells": {"C 2p": {"electrons_per_atom": 2.6, "centre_eV": -5.44, "lower_mark_eV": -10.3, "upper_mark_eV": -0.6}, "H 1s": {"electrons_per_atom": 0.8, "centre_eV": -5.37, "lower_mark_eV": -9.0, "upper_mark_eV": -3.5}, "B 2p": {"electrons_per_atom": 1.4, "centre_eV": -5.29, "lower_mark_eV": -9.2, "upper_mark_eV": -2.3}, "O 2p": {"electrons_per_atom": 4.6, "centre_eV": -5.51, "lower_mark_eV": -9.7, "upper_mark_eV": -2.8}}, "shares_within_0.3_eV_of_the_valence_band_top_percent": {"C 2p": 69, "O 2p": 21, "B 2p": 10, "the rest": 1}, "shares_within_0.3_eV_of_the_conduction_band_bottom_percent": {"C 2p": 84, "B 2p": 6, "O 2p": 2, "H 1s": 1, "the rest": 8}, "shares_of_the_highest_filled_state_percent": {"C 2p": 69, "O 2p": 21, "B 2p": 9, "the rest": 1}, "shares_of_the_lowest_empty_state_percent": {"C 2p": 82, "B 2p": 5, "O 2p": 2, "H 1s": 1, "the rest": 10}}, "structure": {"cell": {"a": 5.165, "b": 11.836, "c": 10.325}, "sites": [["C", "8c", 0.0384, 0.0768, 0.0946], ["C", "8c", 0.1653, 0.5883, 0.493], ["C", "8c", 0.2135, 0.5118, 0.5917], ["H", "8c", 0.1273, 0.0199, 0.6591], ["H", "8c", 0.2174, 0.6756, 0.819], ["B", "8c", 0.1684, 0.7346, 0.3623], ["O", "8c", 0.0354, 0.1669, 0.1785], ["O", "8c", 0.2017, 0.1861, 0.4657]], "relaxed_in": "r²SCAN+rVV10", "starting_structure": "a measured one from the Crystallography Open Database"}, "ground_state": {"method": "r²SCAN+rVV10", "program": "our DFT code", "energy_above_hull_meV_per_atom": 430, "magnetic_order": "none"}, "notes_on_the_results": {"notes": ["What a shell has below the lowest energy that is counted, as in the 2s bands of N, O and F, is left out, so its count can be short. That limit may run through a band here, so the marks and centres of C 2p may depend on it.", "The remaining notes are on the crystal's structure and ground state.", "Its volume ends 6% smaller than in the measured structure from which it began. The calculation leaves out thermal and zero-point expansion."]}, "run_times": {"this_property": ["Our DFT code, r²SCAN+rVV10 single point with density of states (64 atoms, 45 k-points, 330-point k-mesh for the density of states): 69 s on 16 vCPUs (AMD EPYC)."]}}